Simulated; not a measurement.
{"formula": "HfPd", "space_group": "Pm-3m", "property": "Bader charges", "method": {"name": "r²SCAN, with Bader's analysis of the density", "program": "our DFT code", "known_error": "In our tests on over 100 crystals, our DFT code's and VASP's mean charges of an element differed by 0.01 e in the median, and by about 0.3 e at most, in perchlorates, where our DFT code's match a calculation with all the electrons."}, "notes": ["A Bader charge is not an oxidation state: in a salt it's usually smaller, and in an alloy it also counts how the atoms share the space.", "Our own script averages the atoms' charges, and gives any maximum of the density on a bond between two like atoms of a non-metal or metalloid to those atoms.", "Electrons between the atoms, as in an electride, count as an atom's unless the density has a maximum there.", "The values leave out spin–orbit coupling."], "structure": {"cell": {"a": 3.309}, "sites": [["Hf", "1a", 0, 0, 0], ["Pd", "1b", 0.5, 0.5, 0.5]], "relaxed_in": "r²SCAN", "starting_structure": "a calculated one from the Open Quantum Materials Database"}, "values": {"mean_charges_e": {"Hf": 1.59, "Pd": -1.59}, "mean_basin_volumes_Å3": {"Hf": 14.2, "Pd": 22.0}}, "ground_state": {"method": "r²SCAN", "program": "our DFT code", "energy_above_hull_meV_per_atom": 87, "magnetic_order": "none"}, "notes_on_the_results": {"notes": ["The remaining notes are on the crystal's structure and ground state.", "The crystal lies 87 meV per atom above another structure of this formula, one built by analogy in space group Cmcm."]}, "run_times": {"this_property": ["Our DFT code, r²SCAN single point with Bader charges (2 atoms, 5,488 k-points): 5 s on 4 vCPUs (AMD EPYC)."]}}